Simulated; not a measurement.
{"material": "amorphous Hf₅₁Al₃₆Zr₁₃ oxide", "nominal_atomic_percent": {"Al": 12.77, "Hf": 18.09, "O": 64.54, "Zr": 4.61}, "how_its_cells_were_made": "The learned potential PET-MAD-S 1.6 cooled 6 melts of about 100 atoms (starting temperature 4000 to 4500 K) at 88 to 99 K/ps, with its pressure corrected to DFT's, to 45% of their starting temperature, and then to 300 K in a few ps. VASP, in r²SCAN+rVV10 without spin, then relaxed each glass's atoms and volume at 0 K. Springs kept the hot anions from pairing. So fast a quench leaves more disorder than a real glass has, and the composition may really crystallise or unmix.", "cells": 6, "density": {"method": "The volume that VASP's r²SCAN+rVV10 gave after the learned potential's quench.", "known_error": "It was 4% from the measured density (root mean square) in 45 oxide glasses and dense films.", "g_per_cm3": 7.06}, "thermal_conductivity": {"method": "Calculated by the harmonic theory of Allen and Feldman, in r²SCAN+rVV10 without spin, by our plane-wave PAW DFT code. That relaxed each cell's atoms again at its volume, to 0.003 eV/Å, and found its force constants by perturbation theory, at 500 eV and Γ. They were interpolated to 4×4×4 wavevectors, with the long-ranged forces of the Born charges. A mode's diffusivity sums its couplings to the others by the heat flux, and we gave that sum's delta function a Gaussian's standard deviation of 1.3 meV, which is four spacings of the lower half of the modes. The modes have Bose–Einstein statistics, and the structure is frozen at every temperature. Anharmonicity, the long free paths of sound waves, any electrons' heat and a film's interfaces are left out.", "known_error": "It usually reads low, and it failed its check on films. For about 55 bulk oxide glasses at room temperature, it gave a median 0.8 of the measured value, and 0.65 to 1.1 for eight in ten. About a quarter of those were measured as diffusivities, which we multiplied by our own heat capacities. For 19 oxide and nitride films the median was 0.8 too, but that range was 0.5 to 1.6, and it predicted the changes between one laboratory's films no better than assuming none. In–Zn and In–Ga–Zn oxides read 0.45 to 0.75, and no oxide of Hf or Zr could be checked. Other temperatures are nearly unchecked, and the cold values can be much lower still, as Si₃N₄'s was at 100 K.", "numerical_tests": "In tests on three to fourteen oxide cells each, other k-points, a higher cutoff or HSE06 moved the value at 300 K by under 2%. Twice the atoms moved Al₂O₃'s by 2%, and SiO₂'s by −1 ± 8%. VASP's force constants, with our own sum, agreed within 3% in two cells.", "at_300_k_w_per_m_k": 0.867, "its_standard_error_over_the_cells": 0.02, "by_cell_at_300_k_w_per_m_k": {"1": 0.859, "2": 0.874, "3": 0.849, "4": 0.947, "5": 0.856, "6": 0.814}, "thermal_diffusivity_at_300_k_mm2_per_s": 0.343, "by_temperature_w_per_m_k": {"100 K": 0.379, "150 K": 0.551, "200 K": 0.688, "250 K": 0.791, "300 K": 0.867, "400 K": 0.964, "500 K": 1.02, "600 K": 1.05}}, "minimum_thermal_conductivity": {"method": "Cahill and Pohl's formula, for comparison, with the speeds of sound from Voigt's averages of VASP's r²SCAN+rVV10 elastic constants. For those a learned potential proposed how the ions follow a strain.", "known_error": "For about 75 oxides and nitrides, the value at 300 K was a median 1.0 times the measured one, and 0.7 to 1.6 for eight in ten. Such cells' Young's moduli average about a fifth under the measured ones, so the speeds are probably a tenth low.", "longitudinal_and_transverse_speeds_km_per_s": [5.53, 2.91], "at_300_k_w_per_m_k": 1.1, "at_high_temperature_w_per_m_k": 1.2}, "thermodynamics": {"method": "Our harmonic sums over the same r²SCAN+rVV10 modes of our DFT code, at constant volume.", "known_error": "They weren't checked against measurements. They leave out anharmonicity, expansion, the glass transition and the configurational entropy.", "heat_capacity_j_per_g_k": {"100 K": 0.133, "150 K": 0.209, "200 K": 0.272, "250 K": 0.321, "300 K": 0.357, "400 K": 0.406, "500 K": 0.433, "600 K": 0.451}, "vibrational_entropy_at_300_k_j_per_k_and_mole_of_atoms": 17.7, "zero_point_energy_mev_per_atom": 75.2}, "vibrations": {"method": "Our sums over the same harmonic r²SCAN+rVV10 modes and Allen–Feldman diffusivities of our DFT code, with the cells pooled. A participation ratio is 1 where all atoms share a mode's energy equally.", "known_error": "They weren't checked against measurements. In four cells of various glasses, VASP's wavenumbers agreed within about 5 cm⁻¹ (root mean square). So small a cell describes the lowest band poorly, and overstates a localised mode's participation ratio.", "columns": ["per cent of the modes", "their mean diffusivity in mm²/s", "per cent of the conductivity at 300 K", "their mean participation ratio at Γ", "per cent of the infrared intensity at Γ, by the Born charges of every cell"], "by_wavenumber_per_cm": {"0 to 50": [1.2, 0.987, 4.7, 0.11, 0.1], "50 to 100": [5.9, 0.523, 12.4, 0.19, 0.6], "100 to 150": [8.4, 0.375, 12.4, 0.21, 1.2], "150 to 200": [7.6, 0.328, 9.6, 0.31, 2.8], "200 to 250": [7.4, 0.314, 8.5, 0.38, 5.0], "250 to 300": [7.1, 0.307, 7.7, 0.39, 8.1], "300 to 350": [7.2, 0.315, 7.6, 0.4, 9.0], "350 to 400": [7.2, 0.327, 7.3, 0.39, 10.4], "400 to 450": [6.9, 0.319, 6.4, 0.38, 10.0], "450 to 500": [6.8, 0.318, 5.7, 0.36, 10.4], "500 to 550": [6.9, 0.309, 5.2, 0.35, 11.0], "550 to 600": [5.7, 0.288, 3.6, 0.33, 7.9], "600 to 650": [4.8, 0.291, 2.8, 0.3, 7.2], "650 to 700": [4.3, 0.267, 2.1, 0.3, 3.9], "700 to 750": [4.0, 0.268, 1.7, 0.26, 3.4], "750 to 800": [3.5, 0.239, 1.2, 0.21, 3.6], "800 to 850": [2.8, 0.219, 0.8, 0.16, 2.6], "850 to 900": [1.6, 0.134, 0.2, 0.1, 1.3], "900 to 950": [0.5, 0.082, 0.0, 0.05, 0.8], "950 to 1000": [0.2, 0.174, 0.0, 0.04, 0.5]}}, "dielectric_response": {"method": "Perturbation theory in r²SCAN+rVV10 by our DFT code, on a shifted 2×2×2 mesh, with the ions' part from the harmonic modes at Γ. One soft mode can dominate that part in a cell, so these are medians over every cell.", "known_error": "These weren't themselves checked against measurements. In 356 oxide cells both constants were a median 2% above those of a method in VASP, whose static constant erred by about 25% against measured oxides. That one was 1.6 to 1.8 times too high for five of nine films with much La or Zr, and only 0.4 to 0.6 of the four highest measured constants, those of Nb₂O₅, SrTa₂O₆, LaLuO₃ and a bismuth borate.", "electronic_dielectric_constant": 3.92, "static_dielectric_constant": 16.4, "mean_born_charges_e": {"Al": 2.99, "Hf": 4.85, "O": -2.29, "Zr": 4.87}}, "run_times": ["r²SCAN+rVV10 relaxation, perturbation theory with a field and Allen–Feldman sums in our DFT code, 6 runs (99 to 101 atoms): 583 to 781 s each on 16 vCPUs (AMD EPYC)."]}